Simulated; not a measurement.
{"formula": "Ni2PdSi4", "space_group": "R-3m", "property": "plasma frequency and Fermi velocity", "method": {"name": "r²SCAN", "program": "The DFT code and BoltzTraP2 26.3.1", "known_error": "In our tests on 28 metals, its plasma frequencies missed the measured ones by 13% in the median and were mostly too high, most of all in the magnets Fe and FeSn, at 1.7 and 2.6 times the measured."}, "notes": ["BoltzTraP2 interpolated the bands from 256 irreducible k-points. The sums over the Fermi surface are at 300 K, without spin–orbit coupling. The plasma frequency is Drude's, unscreened. All electrons are taken to have one mean free path λ, which isn't calculated. Correlations that make electrons heavier are left out."], "values": {"plasma_frequency_eV": 6.06, "rms_fermi_velocity_1e5_m_per_s": 8.85, "resistivity_times_mean_free_path_1e-16_ohm_m2": 12.1, "lowest_plasma_frequency_eV": 3.05, "highest_plasma_frequency_eV": 7.1, "resistivity_times_mean_free_path_along_best_axis_1e-16_ohm_m2": 8.85, "resistivity_times_mean_free_path_along_worst_axis_1e-16_ohm_m2": 44.7}, "structure": {"cell": {"a": 3.672, "c": 24.405}, "sites": [["Ni", "6c", 0, 0, 0.1033], ["Pd", "3a", 0, 0, 0], ["Si", "6c", 0, 0, 0.1974], ["Si", "6c", 0, 0, 0.3953]], "relaxed_in": "r²SCAN", "starting_structure": "a calculated one from the Alexandria database"}, "ground_state": {"method": "r²SCAN", "program": "dft", "energy_above_hull_meV_per_atom": 23, "magnetic_order": "none"}, "notes_on_the_results": {"notes": ["The plasma frequency is 7.10 eV in the ab plane and 3.05 along c, with a root mean square of 6.06. On their own k-mesh, these sums have 0.24 states per eV and atom at the Fermi level.", "The resistivity times λ is 8.85 × 10⁻¹⁶ Ω m² in the ab plane and 44.7 along c, with a harmonic mean of 12.1."]}, "run_times": {"this_property": ["r²SCAN single point with band energies, 2 runs (7 atoms, 578 k-points): 14 s (bands at 256 k-points) and 16 s (bands at 88 k-points) on 4 vCPUs (AMD EPYC).", "r²SCAN single point with band energies (7 atoms, 578 k-points, bands at 320 k-points): 8 s on 16 vCPUs (AMD EPYC).", "BoltzTraP2, band interpolation and Boltzmann transport, 2 runs (7 atoms, 6 bands): 12 s (256 irreducible k-points) and 14 s (88 irreducible k-points) on 4 vCPUs (AMD EPYC).", "Together these used 5.9 vCPU-minutes."]}}